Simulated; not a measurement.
{"reaction": "[La(HSO₄)(H₂O)₇]²⁺ + H₂O ⇌ [La(SO₄)(H₂O)₈]⁺ + H⁺", "what": "Loss of a proton from La(III) with 1 × sulfate, at a net charge of +2", "ligand": {"name": "sulfate", "as_a_neutral_molecule": "H₂SO₄", "SMILES_without_its_movable_protons,_and_with_its_donors_numbered": "[O-:1]S([O-:2])(=[O:3])=[O:4]"}, "about": "An equilibrium in water at 25 °C and infinite dilution, of the sort that decides what wet etches, cleans and polishes dissolve and keep in solution. A complex here has one central atom, and is given in its lowest form found, with whatever number of bound waters that has. Ions and ligands are crossed to fill series, so many of these species would really precipitate, polymerise or react further, or form too slowly to be seen, and none of that is considered.", "series": ["Loss of a proton from M(III) with 1 × sulfate, at a net charge of +2", "Loss of a proton from La(III) with 1 × L, at a net charge of +2", "Loss of a proton from La(III) with n × sulfate, at a net charge of +4 − 2n", "Loss of a proton from La(III) with 1 × sulfate, at a net charge of q"], "method": {"solvent": "There are two models of the water, both inside a continuum. The fuller one gives each solute 12 explicit outer waters, beyond any that are bound to its centre. The other has no outer waters. The continuum has no hydrogen bonds, and hydrates small or highly charged ions too weakly, so without outer waters a reaction that neutralises charge is often too favourable by many powers of ten.", "structures": "The learned potential OrbMol-v2, with a cheap continuum and corrections from DFT, searched the number of bound waters, the donors, the protons' places, the shape and the conformation. The lowest forms were then relaxed in B3LYP-D4 by PySCF, in C-PCM water with SMD's radii, with def2-SVP on H to F, def2-TZVP on heavier atoms (less the main groups' f functions), and diffuse functions on N, chalcogens and halogens. They were ranked by their free energy in ωB97M-V, the main method, less 8 kJ/mol for each bound water, which is our estimate of its gain from outer waters. The lowest was given outer waters, as were any close second and any likely form with one or two more bound waters, which may last only among outer ones. The lowest of those was then taken, by that method and the potential's vibrations, or by DFT's own where those were in doubt. It's used in every method. The model with no outer waters uses the form from which that cluster was begun, which needn't be its own lowest. Except under its clusters, a species is described below as it is with no outer waters.", "outer_waters": "The learned potential searched about 250 arrangements of the outer waters on that form, and B3LYP-D4 relaxed the whole of the likeliest cluster in which the solute keeps its protons and ligands. Its vibrations are from one-sided differences of DFT's forces, less the potential's estimate of their anharmonic error. A solute X has the chemical potential of X(H₂O)₁₂, less that of (H₂O)₁₂ at a twelfth of the liquid's concentration. One minimum so stands for the liquid's many arrangements. Bound waters may come off as it relaxes, which leaves more than 12 outer ones, and those further ones are subtracted at water's own chemical potential. The solute's conformation isn't searched again among the waters, so it may keep an inner hydrogen bond that they would really open. A free ligand, or an ion with only water's ligands, usually has the mean of two or three independent searches. Any CCSD(T) value with outer waters is ωB97M-V's, plus what CCSD(T) changes in the reaction without them, in which each proton is for this counted as H₃O⁺ less H₂O. There is none if a species has another form among the waters.", "free_energies": "All methods share the terms for nuclear motion: a rigid rotor with B3LYP-D4's unscaled harmonic vibrations, from differences of its forces, with Grimme's free-rotor entropy for modes under about 100 cm⁻¹. Small imaginary wavenumbers, which waters' nearly free turns often give, count as real. The terms include the spin's multiplicity and the symmetry number, which for a complex and its clusters is that of its donors on the nearest ideal polyhedron, halved if it's chiral and its ligand isn't. A linear complex has the whole molecule's, if that is larger. Other forms, conformers and orbital degeneracy aren't counted. Solutes are at 1 mol/L, and water is the pure liquid.", "stand_ins": "So it searched again, with a closed-shell element standing in for the centre, for the forms and outer waters of [La(HSO₄)(H₂O)₇]²⁺, and for the forms and outer waters of [La(SO₄)(H₂O)₈]⁺. DFT relaxed both results with the real element, and the second was taken if it was clearly lower or a new form.", "energies": "Final energies are single points by PySCF, in the def2-TZVPD basis with density fitting, in SMD's continuum of water at 25 °C, with SMD18's radii for Br and I and at least 2 Å for each metal. Elements past Kr have def2's scalar-relativistic core potentials, and there is no other relativity, no spin–orbit coupling and no counterpoise correction. The second continuum is C-PCM, with 1.2 times the van der Waals radii (1.32 Å for H, and at least 2.4 Å for metals) and no surface tensions. The values in a vacuum are on the same structures. There most ions with two or more negative charges don't bind their last electrons, which only the basis holds in.", "water": "With outer waters, a water molecule's chemical potential is the step from (H₂O)₁₂ to (H₂O)₁₃, by the means of about 16 searches of each. Without them, it's that of one molecule in the continuum, at 55.34 mol/L.", "protons": "With outer waters, the proton's chemical potential is calculated, as the step from (H₂O)₁₂ to H⁺(H₂O)₁₂. Without them it isn't calculated: its hydration free energy is −1112.5 kJ/mol, which Tissandier and colleagues derived from measurements (as given by Kelly, Cramer and Truhlar, J. Phys. Chem. B 111, 408).", "properties": "Charges, spins and Wiberg's bond orders are of ωB97M-V's orbitals in SMD, in intrinsic atomic orbitals that are built on the free atoms' Hartree–Fock orbitals. The frontier levels are that calculation's too, where the lowest empty one is often a diffuse state, and the dipole is about the centre of mass.", "tests": "Of 464 species that were searched again with twice the starts, 13 came out over 14 kJ/mol lower with outer waters, which is 2.5 powers of ten in a constant, and 13 as much higher. The largest fall was 25 kJ/mol. Of 925 searches of outer waters on ions that had several, 1 ended over 25 kJ/mol above their middle one, or the lower of two. Such a stray is left out, but wouldn't be noticed in a complex with a ligand, which nearly always has only one. In 189 reactions with no outer waters, ωB97M-V/def2-QZVPPD was 2.9 kJ/mol from the main method on average (4.2% of their free energies' mean size). In 189 reactions with no outer waters, ωB97M-V by Psi4 was 0.9 kJ/mol from the main method on average (1.3% of their free energies' mean size).", "runs": "The runs below include those on rival forms, whose warnings needn't apply to the forms that are used."}, "results": [{"model": "with 12 outer waters", "equation": "[La(HSO₄)(H₂O)₇]²⁺ + H₂O ⇌ [La(SO₄)(H₂O)₈]⁺ + H⁺", "known_error": "Against 183 pKa values of complexes and oxoacids that were measured, or follow from measured constants, ωB97M-V's values with 12 outer waters were 1.6 powers of ten off on average (26% of their mean size), with a mean error of −0.3. The other methods' average misses were: PBE0-D3(BJ) 2.2, r²SCAN-D4 2.6, CCSD(T) 2.1 (on 81). Between like-charged cases that differ only in the ion or the ligand, the 1548 changes were off by 55% of their measured mean size, and 90% of the 1221 of a power of ten or more had the right sign. Within one oxidation state, the 563 changes were off by 80% of their measured mean size, and 85% of the 362 of a power of ten or more had the right sign. The check of ωB97M-V, whose marks were 2 powers of ten, 50% and 85%, was missed. For the 27 with this case's charges, the mean error was −0.4, with a standard deviation of 1.6. Too few have this ion or this ligand to give an error for those.", "scatter": "Independent searches of one solute's outer waters scatter by about 6 kJ/mol, which here is a standard deviation of about 1.4 in the value.", "pKa": {"ωB97M-V": -2.8, "PBE0-D3(BJ)": -1.0, "r²SCAN-D4": -3.1}, "agreement": "The 3 methods agree in sign, and span 2.1, or 75% of ωB97M-V's value. They share the structures and the model of the water, whose errors aren't in that spread."}, {"model": "with no outer waters", "equation": "[La(HSO₄)(H₂O)₇]²⁺ + H₂O ⇌ [La(SO₄)(H₂O)₈]⁺ + H⁺", "known_error": "Against 184 pKa values of complexes and oxoacids that were measured, or follow from measured constants, ωB97M-V's values with no outer waters were 3.7 powers of ten off on average (61% of their mean size), with a mean error of −1.6. The other methods' average misses were: PBE0-D3(BJ) 3.7, r²SCAN-D4 3.6, LC-ωPBE-D3(BJ) 3.8, CCSD(T) 4.3 (on 98). Between like-charged cases that differ only in the ion or the ligand, the 1583 changes were off by 91% of their measured mean size, and 87% of the 1256 of a power of ten or more had the right sign. Within one oxidation state, the 564 changes were off by 118% of their measured mean size, and 85% of the 363 of a power of ten or more had the right sign. The check of ωB97M-V, whose marks were 2 powers of ten, 50% and 85%, was missed. For the 27 with this case's charges, the mean error was −3.1, with a standard deviation of 2.6. Too few have this ion or this ligand to give an error for those.", "pKa": {"ωB97M-V": -1.7, "PBE0-D3(BJ)": 1.2, "r²SCAN-D4": -0.8, "LC-ωPBE-D3(BJ)": 1.8}, "agreement": "The 4 methods differ in sign, and span 3.5, or 206% of ωB97M-V's value. They share the structures and the model of the water, whose errors aren't in that spread.", "in_another_continuum": {"ωB97M-V in C-PCM": -7.8}}], "free_energy's_parts_kJ_per_mol": {"ωB97M-V energy in a vacuum": 535.7, "ωB97M-V SMD solvation": 574.9, "the protons' cited hydration": -1112.5, "B3LYP-D4 nuclear motion, with spin and symmetry": -7.8, "total with no outer waters": -9.7, "ωB97M-V change to the model with outer waters": -6.3, "total with 12 outer waters": -16.0}, "species": [{"species": "[La(HSO₄)(H₂O)₇]²⁺", "spin": "singlet", "coordination_number": 8, "shape": "square antiprismatic", "bonds_to_the_centre": [{"donor": "sulfuryl O of HSO₄", "B3LYP-D4_lengths_Å": [2.576], "ωB97M-V_bond_orders": [0.32]}, {"donor": "H₂O", "B3LYP-D4_lengths_Å": [2.601, 2.614, 2.614, 2.618, 2.621, 2.639, 2.738], "ωB97M-V_bond_orders": [0.28, 0.26, 0.27, 0.27, 0.27, 0.26, 0.2]}], "ωB97M-V_charges_e": {"La": 1.79, "HSO₄": -0.82, "H₂O, on average": 0.15}, "the_ligands'_movable_protons_are_on": {"sulfuryl O": 1}, "most_positive_proton": {"on": "O", "ωB97M-V_charge_e": 0.436, "B3LYP-D4_bond_length_Å": 0.972}, "ωB97M-V_levels_eV": {"highest filled": -10.757, "lowest empty": 0.206}, "ωB97M-V_dipole_D": 34.62, "ωB97M-V_SMD_solvation_energy_kJ_per_mol": -1193.1, "B3LYP-D4_zero_point_energy_kJ_per_mol": 509.8, "symmetry_number": 1, "searched": {"relaxations by the learned potential": 440, "constitutions ranked by DFT": 42, "forms that DFT began to relax": 18}, "other_forms": [{"form": "[La(HSO₄)(H₂O)₈]²⁺", "spin": "singlet", "shape": "tricapped trigonal prismatic", "donors": {"sulfuryl O of HSO₄": 1, "H₂O": 8}, "the_ligands'_movable_protons_are_on": {"sulfuryl O": 1}, "free_energy_above_it_with_no_outer_waters_kJ_per_mol": {"ωB97M-V": 1.9, "PBE0-D3(BJ)": 5.7, "r²SCAN-D4": -0.7, "LC-ωPBE-D3(BJ)": 7.4}}, {"form": "[La(HSO₄)(H₂O)₈]²⁺", "spin": "singlet", "shape": "capped square antiprismatic", "donors": {"sulfuryl OH of HSO₄": 1, "H₂O": 8}, "the_ligands'_movable_protons_are_on": {"sulfuryl O, bound to the centre": 1}, "free_energy_above_it_with_no_outer_waters_kJ_per_mol": {"ωB97M-V": 18.1, "PBE0-D3(BJ)": 22.1, "r²SCAN-D4": 15.3, "LC-ωPBE-D3(BJ)": 24.9}}], "B3LYP-D4_harmonic_wavenumbers_cm⁻¹": "18 31 43 46 48 59 64 72 76 79 85 88 93 99 106 107 111 118 122 136 183 187 208 211 222 231 232 240 243 249 260 264 270 282 291 328 372 374 383 385 390 413 415 421 431 438 554 565 575 705 794 799 1021 1126 1222 1340 1565 1565 1568 1568 1569 1575 1584 3176 3491 3742 3756 3757 3758 3758 3761 3810 3818 3834 3836 3838 3840 3840", "B3LYP-D4_atoms_Å": "La 0.000 0.000 0.000; O -0.042 0.698 -2.480; S -0.497 1.862 -3.268; O -0.377 1.680 -4.694; O 0.090 3.098 -2.753; O -2.069 1.951 -3.012; O -0.632 -1.965 1.609; O 1.212 -2.055 -1.070; O 2.371 -0.126 1.062; O -0.487 1.153 2.295; O -1.879 -1.399 -1.214; O -2.199 1.594 -0.348; O 0.982 2.421 -0.215; H -2.246 1.884 -2.029; H -1.179 -1.778 2.389; H -0.986 -2.787 1.233; H 1.912 -2.505 -0.570; H 0.645 -2.761 -1.418; H 2.603 -0.877 1.630; H 2.697 0.662 1.525; H -1.420 1.300 2.520; H -0.091 0.758 3.089; H -2.274 -0.980 -1.995; H -2.629 -1.690 -0.671; H -3.021 1.157 -0.070; H -2.167 2.429 0.149; H 0.714 3.039 0.482; H 0.731 2.846 -1.066", "forms_compared_with_outer_waters": {"about": "Each is from its own search, and as DFT left it. Their free energies are by ωB97M-V and the learned potential's vibrations, and are unsure by about 10 kJ/mol. ", "forms": [{"form": "[La(HSO₄)(H₂O)₇]²⁺", "spin": "singlet", "shape": "square antiprismatic", "donors": {"sulfuryl O of HSO₄": 1, "H₂O": 7}, "the_ligands'_movable_protons_are_on": {"sulfuryl O": 1}, "free_energy_kJ_per_mol": 0}, {"form": "[La(HSO₄)(H₂O)₈]²⁺", "spin": "singlet", "shape": "capped square antiprismatic", "donors": {"sulfuryl O of HSO₄": 1, "H₂O": 8}, "the_ligands'_movable_protons_are_on": {"sulfuryl O": 1}, "free_energy_kJ_per_mol": 3}]}, "its_clusters_with_outer_waters": [{"hydrogen_bonds_given_to_the_outer_waters": 11, "hydrogen_bonds_taken_from_them": 4, "ωB97M-V_charge_on_them_e": 0.57, "B3LYP-D4_bonds_to_the_centre_Å": {"sulfuryl O of HSO₄": [2.611], "H₂O": [2.594, 2.602, 2.607, 2.616, 2.658, 2.668, 2.695]}, "ωB97M-V_chemical_potential_less_that_with_no_outer_waters_kJ_per_mol": -11.8}], "the_first_cluster's_B3LYP-D4_atoms_Å": "La 0.000 0.000 0.000; O -0.271 0.873 -2.445; S -0.755 2.130 -3.047; O -0.844 2.073 -4.496; O -0.005 3.281 -2.550; O -2.250 2.287 -2.560; O -0.135 -2.287 1.367; O 1.083 -1.764 -1.563; O 2.487 -0.224 0.730; O -0.211 0.738 2.501; O -2.236 -1.220 -0.757; O -2.032 1.770 -0.042; O 1.157 2.328 -0.200; H -2.278 2.117 -1.551; H -0.615 -2.275 2.229; H -0.582 -2.980 0.829; H 1.685 -2.384 -1.125; H 0.468 -2.326 -2.111; H 2.624 -0.991 1.345; H 2.858 0.552 1.176; H -1.142 0.639 2.816; H 0.330 0.210 3.140; H -2.484 -1.190 -1.713; H -2.983 -0.831 -0.246; H -2.822 1.294 0.318; H -1.964 2.635 0.450; H 1.043 2.852 0.624; H 0.810 2.868 -0.940; O 0.566 3.329 2.292; H 0.323 2.401 2.538; H 1.128 3.673 3.002; O -1.785 4.134 1.192; H -2.469 4.303 1.857; H -0.953 3.989 1.703; O 1.142 -0.882 4.249; H 1.642 -0.574 5.019; H 1.758 -1.438 3.709; O -2.498 0.112 -5.549; H -1.927 0.850 -5.238; H -3.336 0.533 -5.798; O 2.409 -2.353 2.361; H 1.541 -2.584 1.956; H 2.965 -3.168 2.368; O -0.655 -3.295 -2.945; H -1.377 -2.680 -3.212; H -1.011 -3.728 -2.141; O -1.631 -3.832 -0.357; H -2.050 -2.943 -0.478; H -2.332 -4.421 -0.039; O -2.745 0.059 3.354; H -3.147 0.471 4.133; H -2.362 -0.800 3.663; O -3.940 0.121 0.928; H -4.897 0.269 0.943; H -3.642 0.048 1.870; O 4.044 -4.562 2.427; H 3.684 -5.303 2.941; H 4.230 -4.942 1.553; O -2.770 -1.530 -3.407; H -3.592 -2.023 -3.551; H -2.695 -0.910 -4.180; O -1.256 -2.132 3.893; H -0.416 -1.760 4.253; H -1.446 -2.932 4.405"}, {"species": "[La(SO₄)(H₂O)₈]⁺", "spin": "singlet", "coordination_number": 9, "shape": "capped square antiprismatic", "bonds_to_the_centre": [{"donor": "sulfuryl O of SO₄", "B3LYP-D4_lengths_Å": [2.635], "ωB97M-V_bond_orders": [0.28]}, {"donor": "H₂O", "B3LYP-D4_lengths_Å": [2.623, 2.624, 2.656, 2.657, 2.659, 2.66, 2.669, 2.676], "ωB97M-V_bond_orders": [0.27, 0.27, 0.25, 0.24, 0.24, 0.24, 0.24, 0.23]}], "ωB97M-V_charges_e": {"La": 1.7, "SO₄": -1.59, "H₂O, on average": 0.11}, "most_positive_proton": {"on": "O", "ωB97M-V_charge_e": 0.426, "B3LYP-D4_bond_length_Å": 0.97}, "ωB97M-V_levels_eV": {"highest filled": -9.874, "lowest empty": 0.319}, "ωB97M-V_dipole_D": 30.3, "ωB97M-V_SMD_solvation_energy_kJ_per_mol": -649.0, "B3LYP-D4_zero_point_energy_kJ_per_mol": 545.1, "symmetry_number": 4, "searched": {"relaxations by the learned potential": 1320, "constitutions ranked by DFT": 139, "forms that DFT began to relax": 32}, "other_forms": [{"form": "[La(SO₄)(H₂O)₇]⁺", "spin": "singlet", "shape": "capped square antiprismatic", "donors": {"sulfuryl O of SO₄": 2, "H₂O": 7}, "free_energy_above_it_with_no_outer_waters_kJ_per_mol": {"ωB97M-V": -17.1, "PBE0-D3(BJ)": -12.7, "r²SCAN-D4": -13.0, "LC-ωPBE-D3(BJ)": -18.2}}, {"form": "[La(SO₄)(H₂O)₇]⁺", "spin": "singlet", "shape": "square antiprismatic", "donors": {"sulfuryl O of SO₄": 1, "H₂O": 7}, "free_energy_above_it_with_no_outer_waters_kJ_per_mol": {"ωB97M-V": -6.8, "PBE0-D3(BJ)": -9.1, "r²SCAN-D4": -3.8, "LC-ωPBE-D3(BJ)": -11.8}}], "B3LYP-D4_harmonic_wavenumbers_cm⁻¹": "32 42 48 63 65 75 78 85 87 93 93 100 102 111 117 118 124 128 132 135 145 185 196 209 211 220 221 226 238 244 249 253 259 263 270 277 286 310 316 343 356 360 372 377 386 420 448 486 494 540 564 581 584 609 829 856 948 1004 1041 1125 1555 1560 1562 1562 1565 1568 1585 1598 3236 3251 3654 3663 3759 3760 3760 3761 3809 3811 3812 3813 3837 3839 3840 3840", "B3LYP-D4_atoms_Å": "La 0.000 0.000 0.000; O 2.248 0.333 -1.333; S 3.545 1.057 -1.057; O 4.455 0.894 -2.196; O 3.221 2.493 -0.831; O 4.131 0.471 0.182; O -2.241 1.419 -0.198; O -1.885 -1.481 -1.142; O -0.653 -2.016 1.602; O 0.765 2.498 0.245; O 1.164 -2.152 -1.043; O -0.149 0.874 -2.525; O -0.788 0.904 2.384; O 2.020 -0.322 1.642; H -2.611 -0.986 -1.553; H -0.550 0.264 -3.163; H 0.180 3.119 -0.215; H 1.442 -2.830 -0.407; H -2.309 1.953 -1.006; H -1.015 -2.799 1.159; H -0.622 0.309 3.132; H 1.951 0.216 2.446; H 1.666 2.622 -0.161; H 2.870 -0.045 1.203; H -1.581 -2.101 -1.824; H -2.372 2.046 0.531; H 0.072 -2.349 2.155; H 0.815 0.810 -2.671; H -0.350 1.737 2.620; H 1.980 -1.686 -1.306", "forms_compared_with_outer_waters": {"about": "Each is from its own search, and as DFT left it. Their free energies are by ωB97M-V and B3LYP-D4's vibrations, since the learned potential's were in doubt here.", "forms": [{"form": "[La(SO₄)(H₂O)₈]⁺", "spin": "singlet", "shape": "capped square antiprismatic", "donors": {"sulfuryl O of SO₄": 1, "H₂O": 8}, "free_energy_kJ_per_mol": 0}, {"form": "[La(SO₄)(H₂O)₇]⁺", "spin": "singlet", "shape": "capped square antiprismatic", "donors": {"sulfuryl O of SO₄": 2, "H₂O": 7}, "free_energy_kJ_per_mol": 10}]}, "its_clusters_with_outer_waters": [{"hydrogen_bonds_given_to_the_outer_waters": 13, "hydrogen_bonds_taken_from_them": 9, "ωB97M-V_charge_on_them_e": 0.3, "B3LYP-D4_bonds_to_the_centre_Å": {"sulfuryl O of SO₄": [2.513], "H₂O": [2.657, 2.659, 2.66, 2.674, 2.682, 2.707, 2.74, 2.767]}, "ωB97M-V_chemical_potential_less_that_with_no_outer_waters_kJ_per_mol": -16.2}], "the_first_cluster's_B3LYP-D4_atoms_Å": "La 0.000 0.000 0.000; O 2.271 0.567 -0.913; S 3.543 1.275 -0.596; O 4.333 1.402 -1.837; O 3.215 2.623 -0.044; O 4.276 0.485 0.430; O -2.292 1.421 -0.235; O -1.648 -1.638 -1.325; O -0.687 -2.023 1.582; O 0.423 2.648 0.042; O 1.348 -2.144 -0.814; O -0.016 0.736 -2.640; O -0.954 0.709 2.376; O 1.924 0.074 1.987; H -2.586 -1.365 -1.169; H -0.454 0.062 -3.206; H -0.041 3.035 -0.725; H 0.876 -2.981 -0.637; H -2.149 1.995 -1.021; H -0.709 -2.869 1.088; H -0.661 0.088 3.059; H 1.940 0.967 2.398; H 1.381 2.807 -0.096; H 2.812 0.006 1.576; H -1.507 -1.637 -2.300; H -2.415 2.075 0.501; H -0.043 -2.155 2.315; H 0.896 0.805 -3.005; H -0.706 1.603 2.713; H 2.269 -2.235 -0.439; O -0.245 3.244 3.152; H 0.721 3.189 2.948; H -0.309 3.450 4.097; O -0.714 -3.993 -0.362; H -1.152 -4.838 -0.539; H -1.231 -3.293 -0.830; O 3.629 -3.450 2.627; H 3.438 -4.395 2.533; H 2.799 -3.054 2.987; O 3.858 -2.283 0.122; H 4.095 -1.339 0.249; H 3.821 -2.677 1.026; O 2.524 0.691 -3.840; H 2.732 1.118 -4.684; H 3.226 0.973 -3.207; O 1.361 -2.103 3.440; H 1.620 -1.230 3.044; H 1.221 -1.942 4.385; O 2.379 2.753 2.581; H 2.772 2.797 1.676; H 3.092 2.977 3.198; O -0.873 -1.533 -3.941; H -1.255 -1.743 -4.805; H 0.081 -1.816 -3.957; O 1.757 -2.009 -3.573; H 2.105 -1.102 -3.720; H 1.653 -2.073 -2.595; O -1.261 3.059 -2.203; H -0.808 2.270 -2.593; H -1.555 3.612 -2.941; O -2.553 3.451 1.576; H -3.285 3.366 2.206; H -1.743 3.471 2.132; O -4.064 -0.603 -0.618; H -4.702 -0.397 -1.318; H -3.560 0.235 -0.466"}], "run_times": ["a search by a learned potential (OrbMol-v2, with a cheap continuum), with single points and forces by B3LYP-D4 in C-PCM water in PySCF, 3 runs (30 to 34 atoms): 1,056 to 1,191 s each on 16 vCPUs (AMD EPYC).", "relaxation of the likeliest forms by B3LYP-D4 in C-PCM water, in PySCF, 6 runs (27 to 34 atoms): 389 to 2,186 s each on 16 vCPUs (AMD EPYC, Intel Xeon).", "a search by a learned potential (OrbMol-v2, with a cheap continuum and a closed-shell stand-in for the centre), with single points and forces by B3LYP-D4 in C-PCM water in PySCF, 3 runs (27 to 31 atoms): 842 to 1,532 s each on 16 vCPUs (AMD EPYC).", "a search by a learned potential (OrbMol-v2, with a cheap continuum), with single points by B3LYP-D4 in C-PCM water in PySCF (3 atoms): 18 s on 8 vCPUs (AMD EPYC).", "relaxation of the likeliest forms by B3LYP-D4 in C-PCM water, in PySCF (3 atoms): 17 s on 4 vCPUs (AMD EPYC).", "vibrations by B3LYP-D4 in C-PCM water, in PySCF (3 atoms): 5 s on 4 vCPUs (AMD EPYC).", "def2-TZVPD single points in PySCF, in four functionals in SMD water, and in ωB97M-V also in C-PCM and a vacuum, 10 runs (3 to 25 atoms): 11 to 1,091 s each on 4 vCPUs (AMD EPYC).", "def2-TZVPD single points in PySCF, in four functionals in SMD water, and in ωB97M-V also in C-PCM and a vacuum, 11 runs (27 to 31 atoms): 628 to 1,052 s each on 8 vCPUs (AMD EPYC, Intel Xeon).", "vibrations by B3LYP-D4 in C-PCM water, in PySCF, 2 runs (31 atoms): 981 to 993 s each on 32 vCPUs (AMD EPYC).", "vibrations by B3LYP-D4 in C-PCM water, in PySCF, 5 runs (27 to 30 atoms): 1,162 to 1,531 s each on 16 vCPUs (AMD EPYC).", "a search of outer waters by a learned potential (OrbMol-v2, with a cheap continuum), 4 runs (63 to 67 atoms): 1,355 to 2,191 s each on 32 vCPUs (AMD EPYC).", "relaxation with outer waters by B3LYP-D4 in C-PCM water, in PySCF, 8 runs (63 to 67 atoms): 812 to 2,097 s each on 32 vCPUs (AMD EPYC, Intel Xeon).", "a search of outer waters by a learned potential (OrbMol-v2, with a cheap continuum), with a closed-shell stand-in for the centre, 4 runs (63 to 67 atoms): 1,431 to 2,511 s each on 32 vCPUs (AMD EPYC, Intel Xeon).", "def2-TZVPD single points in PySCF, in three functionals in SMD water, 4 runs (63 to 67 atoms): 1,312 to 1,610 s each on 32 vCPUs (AMD EPYC, Intel Xeon).", "vibrations with outer waters by B3LYP-D4 in C-PCM water, in PySCF, 12 runs (63 to 66 atoms): 2,658 to 4,327 s each on 32 vCPUs (AMD EPYC, Intel Xeon).", "a search by a learned potential (OrbMol-v2, with a cheap continuum), with single points by B3LYP-D4 in C-PCM water in PySCF (30 atoms): 480 s on 16 vCPUs (AMD EPYC).", "relaxation of the likeliest forms by B3LYP-D4 in C-PCM water, in PySCF, 3 runs (18 to 24 atoms): 201 to 1,581 s each on 8 vCPUs (AMD EPYC).", "a search by a learned potential (OrbMol-v2, with a cheap continuum and a closed-shell stand-in for the centre), with single points by B3LYP-D4 in C-PCM water in PySCF (30 atoms): 681 s on 16 vCPUs (AMD EPYC)."]}